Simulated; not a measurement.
{"formula": "NiZn", "space_group": "Pm-3m", "property": "magnetic ground state among collinear orders", "method": {"name": "r²SCAN", "program": "dft", "known_error": "On metals of V to Ni other than oxides and halides in our tests, it told rightly whether a magnet has a net moment or is an antiferromagnet in 82 of 96, made strong magnets' net moments 14% too large on average, and gave moments to 13 of 22 that have no magnetic order. Its competing phases and elements may have used one too. Put on one zero, their energies agreed within 0.13 meV per atom in nine of ten, but about one magnetic run in fifty ended in another state."}, "notes": ["The moments are spins alone, and a site's is that within a sphere whose radius is about 0.4 of its atom's shortest bond.", "The polarisation is averaged over about 0.1 eV.", "Moments that are too large can reverse the polarisation's sign, as they do in iron.", "A real form can lie above another if it is made at high pressure or temperature. DFT can also misrank two forms, as r²SCAN puts rutile above anatase, and hcp Co above bcc.", "In our tests r²SCAN made most magnetic metals' net moments too large, a few by over half. A weak moment can be several times too large, and even a large one may not be real."], "caution": "Some of these results are doubtful; see the notes after them.", "values": {"magnetic_order": "ferromagnetic", "kind_of_order_is_decided_in_this_method": false, "net_moment_μB_per_formula_unit": 0.19, "magnetisation_T": 0.097, "site_moments_μB": {"Ni": 0.21}, "spin_polarisation_at_fermi_level_percent": 11, "list_of_orders": [{"order": "parallel spins", "energy_meV_per_magnetic_atom": 0}, {"order": "no moments", "energy_meV_per_magnetic_atom": 2.1}]}, "structure": {"cell": {"a": 2.85}, "sites": [["Ni", "1a", 0, 0, 0], ["Zn", "1b", 0.5, 0.5, 0.5]], "relaxed_in": "r²SCAN", "starting_structure": "a calculated one from the Materials Project"}, "ground_state": {"method": "r²SCAN", "program": "dft", "energy_above_hull_meV_per_atom": 11}, "notes_on_the_results": {"notes": ["By their coarse meshes of k-points, the list's energies can be several meV off.", "The crystal lies 11 meV per atom above another structure of this formula, a measured one (COD 1538139) in space group P4/mmm.", "The magnetic order is undecided, since the lowest states are too close to rank with confidence. The values are for one of them. DFT often gives a metal weak moments that the real one lacks, so this one's may not be real.", "This is the lowest state found from five collinear starts. The list's distances and energies, per Ni, are from rougher runs with fewer k-points, on the structure relaxed from parallel spins. With the two compared states relaxed and with the full k-points, the best other state lies 3.8 meV per Ni higher."]}}